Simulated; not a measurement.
{"material": "amorphous Y₀.₉Al₀.₁O₁.₅ on 4H-SiC", "family": "amorphous insulators on GaN and silicon carbide", "design": {"channel": "4H-SiC", "host": "Y", "guest": "Al", "share": 0.1, "nitrogen": 0}, "what": "one cell of amorphous Y₀.₉Al₀.₁O₁.₅", "formula": "Al4Y36O60", "method": "Quenched from the melt with the learned potential PET-MAD, which also gave the vibrations, and relaxed with its cell in r²SCAN (our DFT code). The gap with vibrations is from one snapshot, so its difference from the gap at rest is noisy. A gap is at Γ. It passes over one filled level for every 20 anions, and up to as many empty ones that are spread over fewer than ten atoms. The optical permittivity is from r²SCAN in VASP.", "check_against_measurements": {"summary": "Barriers for holes were compared with 18 photoemission values from three groups, mostly of simple oxides on GaN. A change of insulator within one group's values was 0.63 eV off, against 1.03 eV for predicting no change, but among the metal oxides alone it was hardly better than predicting no change. Barriers for electrons failed the same check (1.6 eV off, no better than no change), and oxynitrides, the interface's own dipole and the other properties are unchecked.", "properties": {"barrier for holes": {"bar": "missed, with an error in a change of 0.63 eV, where 0.5 was allowed and predicting no change gives 1.03", "least_change_taken_as_resolved": "0.65 eV"}}, "failed": {"barrier for electrons": "an error in a change of 1.63 eV, against a bar of 0.50 and 1.60 for predicting no change"}}, "known_limit": "Against 12 measured cases on GaN and SiC, ten of this method's conduction edges were within about 0.8 eV, as often high as low. MgO's was about 3 eV too low, and that of an oxide of Al and Ti 1.5 eV too high. So a change in the barrier for electrons between insulators was no better than predicting none.", "caveats": ["By our own rule, a cell is partly crystallised if its cations' strongest Bragg peak is over half a perfect crystal's. Glassy ones have 0.15 to 0.4 of it, and some lie between.", "The hybrid's gaps of these glasses can miss those of real films by about 2 eV either way. Silica's is 9.9 eV against a measured 8.9 (Afanas'ev and Stesmans, 2000), and MgO's barriers on GaN are 2.3 eV for holes and 0.1 for electrons, against a measured 1.2 and 2.8 (Supardan and colleagues, 2019)."], "quench_ps": 13.8, "partly_crystallised": false, "density_g_cm3": 4.857, "optical_permittivity_zz": 3.719, "gap_ev": {"r2scan": 4.216, "hse06": 5.166, "dielectric_dependent_pbe0": 6.069, "dielectric_dependent_pbe0_with_vibrations": 5.729}, "cations": {"Al": {"anions_around": 4.25, "median_bond_angstrom": 1.775}, "Y": {"anions_around": 6.111, "median_bond_angstrom": 2.292}}, "largest_force_left_ev_angstrom": 0.037, "structure_from_learned_potential": {"lattice_angstrom": [[11.352, 0.0, 0.0], [0.0, 11.352, 0.0], [0.0, 0.0, 11.352]], "sites_fractional": [["Al", 0.9948, 0.751, 0.9125], ["O", 0.7262, 0.606, 0.7718], ["O", 0.7453, 0.6981, 0.2655], ["Y", 0.7166, 0.4418, 0.6745], ["Y", 0.6916, 0.3036, 0.9887], ["Y", 0.0151, 0.4627, 0.1283], ["Y", 0.0545, 0.1607, 0.5364], ["Y", 0.0454, 0.9803, 0.7957], ["O", 0.2963, 0.2879, 0.7735], ["O", 0.2037, 0.5487, 0.1444], ["O", 0.1345, 0.8089, 0.897], ["Y", 0.0818, 0.1507, 0.0452], ["O", 0.9932, 0.6278, 0.8164], ["Y", 0.2572, 0.3688, 0.5812], ["O", 0.0603, 0.3526, 0.6208], ["Y", 0.2722, 0.7248, 0.0278], ["Y", 0.6229, 0.0664, 0.2241], ["O", 0.5245, 0.1743, 0.0927], ["Y", 0.5692, 0.8212, 0.0413], ["Y", 0.133, 0.6531, 0.3347], ["O", 0.7701, 0.9955, 0.3823], ["O", 0.768, 0.7972, 0.5598], ["Y", 0.4215, 0.6512, 0.5688], ["O", 0.942, 0.6892, 0.0453], ["Y", 0.871, 0.814, 0.1842], ["Y", 0.2701, 0.4049, 0.9256], ["O", 0.3139, 0.2961, 0.073], ["O", 0.2307, 0.8029, 0.2041], ["Y", 0.8944, 0.1544, 0.2635], ["Y", 0.727, 0.79, 0.7509], ["Al", 0.2305, 0.8996, 0.5827], ["O", 0.6583, 0.6485, 0.9885], ["Y", 0.5615, 0.3534, 0.435], ["O", 0.6778, 0.1648, 0.8628], ["Y", 0.3844, 0.5366, 0.2505], ["Y", 0.1331, 0.9565, 0.2723], ["O", 0.9147, 0.2578, 0.4382], ["Y", 0.9814, 0.4527, 0.4643], ["O", 0.348, 0.5792, 0.9189], ["O", 0.1148, 0.1441, 0.7198], ["Y", 0.1382, 0.6666, 0.684], ["O", 0.0038, 0.8085, 0.3267], ["O", 0.1984, 0.0677, 0.9157], ["O", 0.2939, 0.0205, 0.6616], ["O", 0.7739, 0.1651, 0.1067], ["Y", 0.6916, 0.633, 0.442], ["Y", 0.386, 0.0919, 0.4963], ["O", 0.0834, 0.8736, 0.6236], ["O", 0.4581, 0.689, 0.1553], ["O", 0.0641, 0.6289, 0.5179], ["O", 0.5445, 0.4193, 0.0828], ["O", 0.2242, 0.1909, 0.4494], ["Y", 0.6673, 0.5553, 0.1597], ["O", 0.0384, 0.2773, 0.196], ["O", 0.2286, 0.0943, 0.1738], ["Y", 0.4053, 0.8299, 0.3037], ["Y", 0.8373, 0.5579, 0.9154], ["O", 0.6739, 0.2181, 0.3502], ["O", 0.2829, 0.5399, 0.6558], ["O", 0.8051, 0.4978, 0.5144], ["O", 0.0836, 0.3548, 0.9532], ["O", 0.2668, 0.9255, 0.4346], ["O", 0.5318, 0.7355, 0.7241], ["O", 0.9504, 0.1202, 0.8987], ["O", 0.832, 0.3842, 0.8301], ["O", 0.5762, 0.516, 0.3248], ["Y", 0.4457, 0.9086, 0.7699], ["O", 0.6329, 0.9067, 0.8717], ["Y", 0.533, 0.2154, 0.7427], ["Al", 0.2647, 0.1318, 0.7838], ["O", 0.5349, 0.7611, 0.4444], ["Y", 0.7794, 0.0299, 0.9515], ["O", 0.7236, 0.9219, 0.1118], ["Y", 0.9302, 0.8917, 0.4915], ["O", 0.9835, 0.5376, 0.2914], ["O", 0.5645, 0.5188, 0.5661], ["O", 0.013, 0.0428, 0.3926], ["Y", 0.7702, 0.1568, 0.5121], ["O", 0.4134, 0.095, 0.8434], ["O", 0.1952, 0.4316, 0.3947], ["Y", 0.2235, 0.279, 0.2792], ["O", 0.9833, 0.0099, 0.1473], ["O", 0.3935, 0.8589, 0.9509], ["O", 0.5023, 0.0046, 0.3739], ["O", 0.3286, 0.6541, 0.3863], ["Y", 0.5301, 0.579, 0.8544], ["O", 0.4175, 0.3312, 0.2835], ["O", 0.8916, 0.8613, 0.8604], ["Al", 0.4566, 0.3039, 0.1341], ["O", 0.9017, 0.0502, 0.6169], ["O", 0.3035, 0.7859, 0.6531], ["Y", 0.6255, 0.9167, 0.4908], ["O", 0.8142, 0.4502, 0.0771], ["O", 0.6619, 0.2751, 0.6025], ["O", 0.4291, 0.2701, 0.555], ["Y", 0.3695, 0.0541, 0.0345], ["O", 0.4774, 0.9447, 0.1566], ["O", 0.5452, 0.0269, 0.6252], ["Y", 0.9945, 0.2887, 0.798], ["O", 0.5725, 0.3947, 0.8234]]}, "structure_after_r2scan": {"lattice_angstrom": [[11.444, -0.039, -0.089], [-0.039, 11.424, 0.222], [-0.089, 0.222, 11.168]], "sites_fractional": [["Al", 0.9947, 0.7467, 0.9149], ["O", 0.7171, 0.5947, 0.7828], ["O", 0.7497, 0.6916, 0.2684], ["Y", 0.6996, 0.4396, 0.6773], ["Y", 0.6918, 0.2954, 0.9833], ["Y", 0.0275, 0.4714, 0.1266], ["Y", 0.0555, 0.1636, 0.5316], ["Y", 0.0441, 0.9786, 0.7971], ["O", 0.3055, 0.2764, 0.7595], ["O", 0.2006, 0.5657, 0.1541], ["O", 0.1324, 0.8056, 0.8973], ["Y", 0.0906, 0.1589, 0.0378], ["O", 0.9893, 0.6304, 0.8141], ["Y", 0.2616, 0.3692, 0.571], ["O", 0.0645, 0.351, 0.6116], ["Y", 0.2739, 0.7244, 0.0345], ["Y", 0.626, 0.0702, 0.2244], ["O", 0.5247, 0.1848, 0.0864], ["Y", 0.5704, 0.8188, 0.052], ["Y", 0.1349, 0.6586, 0.3345], ["O", 0.7637, 0.0002, 0.3907], ["O", 0.7627, 0.7992, 0.5699], ["Y", 0.4177, 0.6493, 0.584], ["O", 0.9481, 0.6744, 0.0487], ["Y", 0.8722, 0.8035, 0.1804], ["Y", 0.2686, 0.4108, 0.8883], ["O", 0.3148, 0.3129, 0.0542], ["O", 0.2261, 0.8128, 0.2061], ["Y", 0.902, 0.1629, 0.2553], ["Y", 0.7205, 0.7808, 0.7648], ["Al", 0.2248, 0.8978, 0.5848], ["O", 0.6685, 0.6518, 0.0018], ["Y", 0.5609, 0.3504, 0.4281], ["O", 0.6768, 0.1599, 0.859], ["Y", 0.3806, 0.5396, 0.2648], ["Y", 0.1299, 0.9621, 0.2713], ["O", 0.9146, 0.264, 0.4323], ["Y", 0.9672, 0.4584, 0.47], ["O", 0.3491, 0.5791, 0.9274], ["O", 0.1145, 0.1433, 0.7187], ["Y", 0.137, 0.6641, 0.688], ["O", 0.9997, 0.8123, 0.3286], ["O", 0.1998, 0.063, 0.9172], ["O", 0.2874, 0.016, 0.6629], ["O", 0.7727, 0.1598, 0.1043], ["Y", 0.6792, 0.6379, 0.4449], ["Y", 0.3821, 0.0901, 0.4954], ["O", 0.0784, 0.8708, 0.623], ["O", 0.444, 0.698, 0.1614], ["O", 0.0708, 0.6182, 0.5193], ["O", 0.5555, 0.4288, 0.0653], ["O", 0.2226, 0.1961, 0.4457], ["Y", 0.6872, 0.5416, 0.1654], ["O", 0.0496, 0.2824, 0.1897], ["O", 0.2357, 0.1007, 0.1743], ["Y", 0.3996, 0.8342, 0.3081], ["Y", 0.8454, 0.5444, 0.912], ["O", 0.6749, 0.2244, 0.3433], ["O", 0.2773, 0.5274, 0.6795], ["O", 0.7966, 0.5034, 0.5195], ["O", 0.0848, 0.3588, 0.9333], ["O", 0.2628, 0.9287, 0.4354], ["O", 0.5277, 0.7277, 0.738], ["O", 0.9516, 0.1186, 0.896], ["O", 0.8275, 0.3772, 0.8253], ["O", 0.5773, 0.5177, 0.3211], ["Y", 0.4433, 0.9031, 0.7754], ["O", 0.6317, 0.9032, 0.8752], ["Y", 0.5264, 0.2095, 0.7387], ["Al", 0.2644, 0.1252, 0.7814], ["O", 0.5303, 0.7647, 0.4542], ["Y", 0.7812, 0.0261, 0.951], ["O", 0.7285, 0.9186, 0.117], ["Y", 0.9217, 0.898, 0.4921], ["O", 0.9894, 0.5346, 0.2922], ["O", 0.5534, 0.5161, 0.5606], ["O", 0.0087, 0.0471, 0.3895], ["Y", 0.7714, 0.1619, 0.5082], ["O", 0.4124, 0.0873, 0.8431], ["O", 0.2361, 0.4387, 0.3817], ["Y", 0.2351, 0.2811, 0.2692], ["O", 0.9891, 0.0243, 0.1426], ["O", 0.3948, 0.8606, 0.959], ["O", 0.5001, 0.0093, 0.3765], ["O", 0.3265, 0.6632, 0.397], ["Y", 0.5332, 0.5644, 0.8853], ["O", 0.4253, 0.3352, 0.2682], ["O", 0.8904, 0.8576, 0.8694], ["Al", 0.4577, 0.3167, 0.1155], ["O", 0.9038, 0.0546, 0.6175], ["O", 0.2984, 0.7822, 0.6566], ["Y", 0.6202, 0.9201, 0.5002], ["O", 0.8242, 0.4377, 0.0786], ["O", 0.6608, 0.2732, 0.5987], ["O", 0.4294, 0.2668, 0.5468], ["Y", 0.3732, 0.0524, 0.0355], ["O", 0.4862, 0.9483, 0.1596], ["O", 0.5345, 0.0252, 0.6284], ["Y", 0.9876, 0.2831, 0.7876], ["O", 0.5628, 0.3871, 0.821]]}, "run_times": ["r²SCAN and HSE06 on the channel's crystal in our DFT code (8 atoms): 8 s on 16 vCPUs (Intel Xeon).", "melt, quench and vibrations of the glass with PET-MAD, 6 runs (100 atoms): 1,407 to 1,757 s each on 4 vCPUs (AMD EPYC).", "r²SCAN relaxation of the glass in our DFT code, 6 runs (100 atoms): 154 to 314 s each on 16 vCPUs (AMD EPYC).", "levels of the glass in our DFT code, once with HSE06 and twice with dielectric-dependent PBE0, 6 runs (100 atoms): 286 to 358 s each on 16 vCPUs (AMD EPYC, Intel Xeon).", "melt and quench of the insulator on the channel with PET-MAD, 10 runs (275 atoms): 812 to 1,615 s each on 16 vCPUs (AMD EPYC, Intel Xeon).", "r²SCAN relaxation of the stack in our DFT code, 10 runs (371 atoms): 208 to 625 s each on 16 vCPUs (AMD EPYC, Intel Xeon)."]}